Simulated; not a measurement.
{"formula": "Sr2Zn2Ga", "space_group": "C2/c", "property": "electric field gradients and quadrupole couplings", "method": {"name": "r²SCAN", "program": "dft", "known_error": "In our tests on 74 crystals, 83 quadrupole couplings of various elements lay typically 10% from the measured ones, and within 25% four times in five, though small ones can be far off."}, "notes": ["The gradients are for atoms at rest. Vzz is the tensor's principal value of largest size. A coupling is the size of eQVzz/h, for the isotope's tabulated quadrupole moment Q (Stone, IAEA, INDC(NDS)-0833, 2021)."], "caution": "Some of these results are doubtful; see the notes after them.", "structure": {"cell": {"a": 10.146, "b": 6.144, "c": 8.411, "beta": 101.36}, "sites": [["Sr", "8f", 0.1519, 0.1254, 0.1537], ["Zn", "8f", 0.1298, 0.3676, 0.5012], ["Ga", "4e", 0, 0.614, 0.25]], "relaxed_in": "r²SCAN", "starting_structure": "a calculated one from the Alexandria database"}, "values": {"sites": {"Sr": {"Vzz_1e21_V_per_m2": 4.45, "asymmetry": 0.45, "isotope": "87Sr", "quadrupole_coupling_size_MHz": 32.8, "highest_NQR_line_MHz": 5.37}, "Zn": {"Vzz_1e21_V_per_m2": 3.17, "asymmetry": 0.75, "isotope": "67Zn", "quadrupole_coupling_size_MHz": 9.36, "highest_NQR_line_MHz": 2.58}, "Ga": {"Vzz_1e21_V_per_m2": -1.43, "asymmetry": 0.23, "Vzz_axis": "at 26° to its shortest bond (to Zn)", "isotope": "69Ga", "quadrupole_coupling_size_MHz": 5.92, "highest_NQR_line_MHz": 2.98}}}, "ground_state": {"method": "r²SCAN", "program": "dft", "energy_above_hull_meV_per_atom": 41, "magnetic_order": "none"}, "notes_on_the_results": {"notes": ["By Löwdin's projections, Ga's p orbital along the axis of Vzz holds 1.01 electrons, and the two across it 1.00 each on average. These counts move charge from anions to cations, so they compare only between sites with like neighbours, and to about 0.03 electron. In our tests an imbalance of under 0.2 electron followed the gradient poorly.", "At Sr and Zn, a coarser mesh of k-points may change the gradient by up to a quarter, or by 0.04 × 10²¹ V/m² where it is small.", "The remaining notes are on the crystal's structure and ground state.", "Another structure of this formula, one from Alexandria in space group C2/m, lies 19 meV per atom below the crystal."]}, "run_times": {"this_property": ["r²SCAN single point with electric field gradients, 2 runs (10 atoms): 32 s (784 k-points) and 49 s (1,568 k-points) on 16 vCPUs (Intel Xeon).", "r²SCAN single point (10 atoms, 384 k-points): 28 s on 16 vCPUs (Intel Xeon).", "Together these used 29 vCPU-minutes."]}}